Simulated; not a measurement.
{"formula": "Zn3In2F8", "space_group": "C2/m", "property": "band gap", "method": {"name": "HSE06, without phonons or spin–orbit coupling, but for the values that name the coupling", "program": "dft", "known_error": "In our tests on 31 oxides and halides of Zn, Cd, Ga, In, Ge, Sn or Sb, HSE06's gap was nearly always narrower than the measured one, by 0.55 eV on average."}, "notes": ["HSE06's band edges were sought on its k-mesh, at points where the ground state's bands lie at or near their edges, and where its own levels pointed to a narrower gap. So a place that symmetry doesn't fix is usually taken from those bands, and is only rough.", "Coordinates of k are in the reciprocal axes of the conventional cell."], "values": {"band_gap_eV": 3.45, "gap_type": "indirect", "valence_top_at": "Γ", "conduction_bottom_at": "zone-boundary point k = (0.5, 0.5, −0.5)", "least_direct_gap_eV": 3.74, "least_direct_gap_at": "near k = (1, 0.07, 0)", "band_gap_with_spin_orbit_eV": 3.44}, "structure": {"cell": {"a": 14.21, "b": 6.067, "c": 5.247, "beta": 108.76}, "sites": [["Zn", "2a", 0, 0, 0], ["Zn", "4h", 0, 0.257, 0.5], ["In", "4i", 0.3077, 0, 0.8385], ["F", "4i", 0.0761, 0, 0.399], ["F", "4i", 0.4137, 0, 0.5643], ["F", "8j", 0.0788, 0.2413, 0.8953]], "relaxed_in": "r²SCAN+rVV10", "starting_structure": "a calculated one from the Alexandria database"}, "ground_state": {"method": "r²SCAN+rVV10", "program": "dft", "energy_above_hull_meV_per_atom": 62, "band_gap_eV": 2.85, "magnetic_order": "none"}, "notes_on_the_results": {"notes": ["The gap with spin–orbit coupling is HSE06's, less the 0.01 eV that the coupling takes from the gap in r²SCAN on this structure."]}, "run_times": {"this_property": ["HSE06 single point with band energies (13 atoms, 48 k-points, bands at 6 k-points): 22 s on 16 vCPUs (AMD EPYC).", "r²SCAN single point, 2 runs (13 atoms): 9 s (48 k-points) and 22 s (200 k-points) on 4 vCPUs (AMD EPYC).", "r²SCAN single point with band energies (13 atoms, 48 k-points, bands at 105 k-points): 7 s on 16 vCPUs (AMD EPYC).", "r²SCAN single point with band energies, 2 runs (13 atoms, 48 k-points): 13 s (bands at 30 k-points) and 16 s (bands at 47 k-points) on 4 vCPUs (AMD EPYC).", "r²SCAN+SOC single point with band energies (13 atoms, 48 k-points, with a search for the band edges over many further k-points): 11 s on 16 vCPUs (AMD EPYC).", "Together these used 15 vCPU-minutes.", "Of these, the runs added for a study of the band edges with spin–orbit coupling (methods run: r²SCAN, r²SCAN+SOC) used 8.8 vCPU-minutes.", "A calculation may also rest on runs that weren't added for it."]}}